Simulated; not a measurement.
{"formula": "Rb3Er(PO4)2", "space_group": "P-3m1", "property": "relaxed structure and formation energy", "method": {"name": "r²SCAN", "program": "our DFT code", "known_error": "On compounds of trivalent lanthanides with 4f in the core in our tests, it missed measured volumes by 1.5% and five formation enthalpies by 0.1 eV per atom on average. Its competing phases and elements may have used any of our builds. Put on one zero, their energies agreed within 0.13 meV per atom in nine of ten, but about one magnetic run in fifty ended in another state."}, "notes": ["A learned potential took the relaxation's first steps, and DFT finished it. No distortion of lower symmetry was looked for, except any that an order of spins or orbitals brings, so the crystal may be unstable against one.", "The hull is built from a list of measured and predicted phases of these elements, in the same method. Most of those were relaxed by a learned potential and then loosely by DFT, which in a few left the potential's cell as it was.", "A label such as Rb1 counts that element's sites, in the structure's order.", "The formation energy is relative to bcc Rb, hcp Er (taken without spin, though weak 5d moments would lower that metal by about 20 meV per atom in r²SCAN with 4f frozen), black P (measured enthalpies usually start from red P or else from white P, which lies higher) and O₂ molecules.", "Our list of phases has no other structure of this formula, so none was compared.", "Er is calculated as trivalent, with its 4f electrons held in the core, so their moment and levels are left out. Its PAW file is pslibrary's, regenerated with an added f projector that was set by agreement with VASP.", "Holding 4f in the core leaves false steps in formation energy from one lanthanide to the next. In our tests against measurement, and relative to La₂O₃, the sesquioxides in plain r²SCAN are bound too weakly by 0.4 eV for each Pr, 0.25 for Nd and 0.1 for Sm, and too strongly by up to 0.1 for Tb to Er and 0.2 for Tm. Gd's and Lu's, with 4f in the valence, are 0.15 and 0.2 too weak on that scale. The steps are smaller in alloys. The energy above the hull mostly cancels these steps. A frozen 4f shell overstates the lanthanides' contraction. In our r²SCAN tests against measured cells, insulators' volumes were typically 2% too large with Pr or Nd and 1 to 2% too small with Dy to Tm, against 0.5% too large with Y, La or Lu.", "The gap in r²SCAN is usually too narrow, but the 4f levels that are left out, above all Pr's and Tb's, can really lie inside a wide gap, and make the real one narrower still."], "structure": {"cell": {"a": 5.669, "c": 8.073}, "sites": [["Rb", "1a", 0, 0, 0], ["Rb", "2d", "1/3", "2/3", 0.2485], ["Er", "1b", 0, 0, 0.5], ["P", "2d", "1/3", "2/3", 0.7241], ["O", "2d", "1/3", "2/3", 0.9116], ["O", "6i", 0.1848, 0.8152, 0.6577]], "relaxed_in": "r²SCAN", "before_relaxation": {"source": "a calculated one from the Open Quantum Materials Database", "space_group": "P-3m1", "cell": {"a": 5.654, "c": 7.989}, "sites": [["Rb", "1a", 0, 0, 0], ["Rb", "2d", "1/3", "2/3", 0.2529], ["Er", "1b", 0, 0, 0.5], ["P", "2d", "1/3", "2/3", 0.7299], ["O", "2d", "1/3", "2/3", 0.9203], ["O", "6i", 0.1837, 0.8163, 0.6617]]}}, "values": {"formation_energy_eV_per_atom": -2.81, "energy_above_hull_meV_per_atom": 0, "band_gap_eV": 5.57, "gap_is_direct": false, "least_direct_gap_eV": 5.74, "density_g_per_cm3": 4.54, "volume_Å3_per_atom": 16.05, "magnetic_order_without_4f_moments": "none", "dimensions_of_bonding": 3, "is_polar": false, "nearest_neighbours_Å": {"P–O": 1.51, "Er–O": 2.22, "Rb–O": 2.72}, "neighbours": {"Rb1": "12 O (6 at 3.31 and 6 at 3.35 Å)", "Rb2": "7 O (1 at 2.72 and 6 at 2.94 Å) [6 more O at 3.52 to 3.61 Å]", "Er": "6 O at 2.22 Å [ErO₆ octahedron]", "P": "4 O (1 at 1.51 and 3 at 1.55 Å)", "O1": "1 P at 1.51 Å and 4 Rb (1 at 2.72 and 3 at 3.35 Å)", "O2": "1 P at 1.55 Å, 1 Er at 2.22 Å and 3 Rb (2 at 2.94 and 1 at 3.31 Å)"}, "shortest_distances_of_other_pairs_Å": {"Rb–P": 3.28, "Rb–Rb": 3.84, "Rb–Er": 3.85}, "lowest_mixture_of_other_formulas": [{"formula": "Rb3PO4", "space_group": "Pnma", "share_of_atoms": 0.571, "formation_energy_eV_per_atom": -2.357, "structure_is_from": "the Materials Project"}, {"formula": "ErPO4", "space_group": "I4_1/amd", "share_of_atoms": 0.429, "formation_energy_eV_per_atom": -3.337, "structure_is_from": "the Materials Project"}], "energy_above_that_mixture_meV_per_atom": -33}, "notes_on_the_results": {"notes": ["Through its 6 O, Er shares corners with 6 P. Through its 4 O, P shares corners with 3 Er. That count leaves out Rb.", "The relaxed crystal is itself among the listed phases, one built by analogy with a form of Rb₃YP₂O₈.", "No moments survive from a start with parallel spins.", "The band gap is indirect, from A to Γ. The least direct gap lies at a point near k = (0, 0, 0.05). Here k is in the reciprocal axes of the conventional cell."]}, "run_times": {"relaxation_and_ground_state": ["Our DFT code, r²SCAN single point, 2 runs (14 atoms): 9 s (48 k-points, spin-polarised) and 15 s (240 k-points) on 4 vCPUs (AMD EPYC).", "Our DFT code, r²SCAN relaxation (14 atoms, 48 k-points, 6 steps): 16 s on 4 vCPUs (AMD EPYC).", "Our DFT code, r²SCAN single point with band energies, 5 runs (14 atoms, 48 k-points): from 8 s (bands at 6 k-points) to 13 s (bands at 39 k-points) on 4 vCPUs (AMD EPYC), summing to 46 s.", "Together these used 5.7 vCPU-minutes."]}}